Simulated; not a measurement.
{"formula": "YIrPtGe2", "space_group": "P4/nmm", "property": "band gap", "method": {"name": "HSE06, without phonons or spin–orbit coupling", "program": "dft", "known_error": "In our tests HSE06 closed several narrow gaps, of up to 0.3 eV, and an optical one of 0.75 eV. A zero can also be false where the real crystal has a lower symmetry."}, "values": {"band_gap_eV": 0.0, "band_gap_with_spin_orbit_eV": null}, "structure": {"origin_choice": 2, "cell": {"a": 4.161, "c": 10.406}, "sites": [["Y", "2c", 0.25, 0.25, 0.2444], ["Ir", "2a", 0.75, 0.25, 0], ["Pt", "2c", 0.25, 0.25, 0.638], ["Ge", "2b", 0.75, 0.25, 0.5], ["Ge", "2c", 0.25, 0.25, 0.8714]], "relaxed_in": "r²SCAN", "starting_structure": "a calculated one from the Open Quantum Materials Database"}, "ground_state": {"method": "r²SCAN", "program": "dft", "energy_above_hull_meV_per_atom": 0, "band_gap_eV": 0.0, "band_gap_with_spin_orbit_eV": 0.0, "magnetic_order": "none"}, "notes_on_the_results": {"notes": ["HSE06 with spin–orbit coupling wasn't run, since so plain a metal would have no gap with it either."]}, "run_times": {"this_property": ["HSE06 single point with band energies (10 atoms, 147 k-points, bands at 7 k-points): 32 s on 16 vCPUs (AMD EPYC)."]}}